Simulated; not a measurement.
{"formula": "Sr2MnUO6", "space_group": "P2_1/c", "property": "Bader charges", "method": {"name": "r²SCAN+U (U = 1.7 eV on Mn and 1 eV on uranium), with Bader's analysis of the density", "program": "our DFT code", "known_error": "In our tests on over 100 crystals, our DFT code's and VASP's mean charges of an element differed by 0.01 e in the median, and by about 0.3 e at most, in perchlorates, where our DFT code's match a calculation with all the electrons."}, "notes": ["A Bader charge is not an oxidation state: in a salt it's usually smaller, and in an alloy it also counts how the atoms share the space.", "Our own script averages the atoms' charges, and gives any maximum of the density on a bond between two like atoms of a non-metal or metalloid to those atoms.", "The values leave out spin–orbit coupling.", "The remaining notes are on the crystal's structure and ground state.", "In our tests on oxides of divalent Mn or Ni, the gap in r²SCAN with a U was mostly too narrow, by up to 1.8 eV.", "r²SCAN+U can choose the wrong magnetic order, or give one to a crystal that really has none."], "caution": "The crystal's structure or ground state is in some doubt; see the notes after the results.", "structure": {"cell": {"a": 5.836, "b": 5.918, "c": 10.095, "beta": 125.06}, "sites": [["Sr", "4e", 0.239, 0.0408, 0.7485], ["Mn", "2a", 0, 0, 0], ["U", "2d", 0.5, 0, 0.5], ["O", "4e", 0.1719, 0.2031, 0.4578], ["O", "4e", 0.2507, 0.7158, 0.4531], ["O", "4e", 0.3401, 0.0266, 0.2552]], "relaxed_in": "r²SCAN+U (U = 1.7 eV on Mn and 1 eV on uranium)", "starting_structure": "a calculated one from the Materials Project"}, "values": {"mean_charges_e": {"Sr": 1.63, "Mn": 1.58, "U": 2.91, "O": -1.29}, "mean_basin_volumes_Å3": {"Sr": 16.6, "Mn": 9.7, "U": 13.9, "O": 14.3}}, "ground_state": {"method": "r²SCAN+U", "program": "our DFT code", "energy_above_hull_meV_per_atom": 14, "magnetic_order": "ferromagnetic", "kind_of_order_is_decided_in_this_method": false}, "notes_on_the_results": {"notes": ["The remaining notes are on the crystal's structure and ground state.", "The magnetic order is undecided, since the lowest states are too close to rank with confidence."]}, "run_times": {"this_property": ["Our DFT code, r²SCAN+U single point with Bader charges (20 atoms, 160 k-points, spin-polarised): 38 s on 16 vCPUs (AMD EPYC)."]}}